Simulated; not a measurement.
{"formula": "C21H15BrN2S", "space_group": "P-1", "property": "electric field gradients and quadrupole couplings", "method": {"name": "r²SCAN+rVV10", "program": "dft", "known_error": "In our tests on 74 crystals, 83 quadrupole couplings of various elements lay typically 10% from the measured ones, and within 25% four times in five, though small ones can be far off."}, "notes": ["The gradients are for atoms at rest. Vzz is the tensor's principal value of largest size. A coupling is the size of eQVzz/h, for the isotope's tabulated quadrupole moment Q (Stone, IAEA, INDC(NDS)-0833, 2021). A site's number counts its element's sites in the structure's order.", "Our tests had no ²H, and no ¹⁴N in a molecule. Where water or a CH₃, NH₃ or NH₄ group turns, a measured coupling is an average, and can be far smaller.", "The remaining notes are on the crystal's structure and ground state.", "In a crystal of molecules, the gap in r²SCAN+rVV10 was typically 35 to 45% narrower than by G₀W₀ in our tests."], "caution": "Some of these results are doubtful; see the notes after them.", "structure": {"cell": {"a": 9.694, "b": 10.031, "c": 10.207, "alpha": 71.03, "beta": 73.67, "gamma": 64.75}, "sites": [["C", "2i", 0.0296, 0.1985, 0.0023], ["C", "2i", 0.0025, 0.3227, 0.6418], ["C", "2i", 0.0179, 0.1773, 0.6459], ["C", "2i", 0.0343, 0.7431, 0.7352], ["C", "2i", 0.0532, 0.3244, 0.1531], ["C", "2i", 0.0876, 0.2949, 0.0211], ["C", "2i", 0.0619, 0.8663, 0.8876], ["C", "2i", 0.0939, 0.8391, 0.7542], ["C", "2i", 0.1321, 0.3532, 0.6347], ["C", "2i", 0.1636, 0.0615, 0.6422], ["C", "2i", 0.2556, 0.8616, 0.5195], ["C", "2i", 0.2664, 0.9659, 0.3899], ["C", "2i", 0.2772, 0.2373, 0.6321], ["C", "2i", 0.2935, 0.0915, 0.6354], ["C", "2i", 0.3212, 0.7063, 0.5215], ["C", "2i", 0.3353, 0.9177, 0.2666], ["C", "2i", 0.3646, 0.4516, 0.9919], ["C", "2i", 0.3887, 0.659, 0.3978], ["C", "2i", 0.3976, 0.7632, 0.2679], ["C", "2i", 0.4246, 0.3286, 0.0957], ["C", "2i", 0.4767, 0.7077, 0.1417], ["H", "2i", 0.0534, 0.1758, 0.8999], ["H", "2i", 0.0535, 0.7237, 0.6321], ["H", "2i", 0.0824, 0.8478, 0.3476], ["H", "2i", 0.1112, 0.5879, 0.3554], ["H", "2i", 0.0964, 0.3997, 0.1702], ["H", "2i", 0.1087, 0.9386, 0.9049], ["H", "2i", 0.157, 0.3471, 0.9344], ["H", "2i", 0.1201, 0.4664, 0.6323], ["H", "2i", 0.2187, 0.0859, 0.3855], ["H", "2i", 0.2784, 0.5599, 0.0088], ["H", "2i", 0.3192, 0.6235, 0.621], ["H", "2i", 0.3403, 1.0021, 0.1684], ["H", "2i", 0.3784, 0.2596, 0.6281], ["H", "2i", 0.4065, 0.001, 0.6323], ["H", "2i", 0.4368, 0.5394, 0.3997], ["N", "2i", 0.1802, 0.9129, 0.6423], ["N", "2i", 0.4209, 0.4299, 0.8594], ["S", "2i", 0.4425, 0.8213, 0.9744], ["Br", "2i", 0.3767, 0.3123, 0.2895]], "relaxed_in": "r²SCAN+rVV10", "starting_structure": "a measured one from the Crystallography Open Database"}, "values": {"sites": {"C1": {"Vzz_1e21_V_per_m2": 3.13, "asymmetry": 0.09}, "C2": {"Vzz_1e21_V_per_m2": 3.08, "asymmetry": 0.07}, "C3": {"Vzz_1e21_V_per_m2": 2.86, "asymmetry": 0.14}, "C4": {"Vzz_1e21_V_per_m2": 2.21, "asymmetry": 0.29}, "C5": {"Vzz_1e21_V_per_m2": 3.06, "asymmetry": 0.12}, "C6": {"Vzz_1e21_V_per_m2": 2.7, "asymmetry": 0.1}, "C7": {"Vzz_1e21_V_per_m2": 2.28, "asymmetry": 0.28}, "C8": {"Vzz_1e21_V_per_m2": -3.0, "asymmetry": 0.08}, "C9": {"Vzz_1e21_V_per_m2": 2.89, "asymmetry": 0.15}, "C10": {"Vzz_1e21_V_per_m2": -2.87, "asymmetry": 0.1}, "C11": {"Vzz_1e21_V_per_m2": -2.94, "asymmetry": 0.3}, "C12": {"Vzz_1e21_V_per_m2": 2.47, "asymmetry": 0.24}, "C13": {"Vzz_1e21_V_per_m2": 3.15, "asymmetry": 0.05}, "C14": {"Vzz_1e21_V_per_m2": 2.8, "asymmetry": 0.16}, "C15": {"Vzz_1e21_V_per_m2": 2.48, "asymmetry": 0.28}, "C16": {"Vzz_1e21_V_per_m2": 2.87, "asymmetry": 0.14}, "C17": {"Vzz_1e21_V_per_m2": -1.78, "asymmetry": 0.53}, "C18": {"Vzz_1e21_V_per_m2": 2.96, "asymmetry": 0.15}, "C19": {"Vzz_1e21_V_per_m2": 1.74, "asymmetry": 0.88}, "C20": {"Vzz_1e21_V_per_m2": 2.87, "asymmetry": 0.07}, "C21": {"Vzz_1e21_V_per_m2": -2.33, "asymmetry": 0.19}, "H1": {"Vzz_1e21_V_per_m2": 2.89, "asymmetry": 0.06, "isotope": "2H", "quadrupole_coupling_size_MHz": 0.2, "highest_NQR_line_MHz": 0.153}, "H2": {"Vzz_1e21_V_per_m2": 2.88, "asymmetry": 0.07, "isotope": "2H", "quadrupole_coupling_size_MHz": 0.199, "highest_NQR_line_MHz": 0.153}, "H3": {"Vzz_1e21_V_per_m2": 2.85, "asymmetry": 0.06, "isotope": "2H", "quadrupole_coupling_size_MHz": 0.197, "highest_NQR_line_MHz": 0.151}, "H4": {"Vzz_1e21_V_per_m2": 2.86, "asymmetry": 0.05, "isotope": "2H", "quadrupole_coupling_size_MHz": 0.198, "highest_NQR_line_MHz": 0.151}, "H5": {"Vzz_1e21_V_per_m2": 2.9, "asymmetry": 0.06, "isotope": "2H", "quadrupole_coupling_size_MHz": 0.201, "highest_NQR_line_MHz": 0.153}, "H6": {"Vzz_1e21_V_per_m2": 2.9, "asymmetry": 0.08, "isotope": "2H", "quadrupole_coupling_size_MHz": 0.201, "highest_NQR_line_MHz": 0.154}, "H7": {"Vzz_1e21_V_per_m2": 2.88, "asymmetry": 0.06, "isotope": "2H", "quadrupole_coupling_size_MHz": 0.199, "highest_NQR_line_MHz": 0.153}, "H8": {"Vzz_1e21_V_per_m2": 2.9, "asymmetry": 0.06, "isotope": "2H", "quadrupole_coupling_size_MHz": 0.2, "highest_NQR_line_MHz": 0.153}, "H9": {"Vzz_1e21_V_per_m2": 2.89, "asymmetry": 0.08, "isotope": "2H", "quadrupole_coupling_size_MHz": 0.2, "highest_NQR_line_MHz": 0.154}, "H10": {"Vzz_1e21_V_per_m2": 2.84, "asymmetry": 0.08, "isotope": "2H", "quadrupole_coupling_size_MHz": 0.196, "highest_NQR_line_MHz": 0.151}, "H11": {"Vzz_1e21_V_per_m2": 2.75, "asymmetry": 0.07, "isotope": "2H", "quadrupole_coupling_size_MHz": 0.19, "highest_NQR_line_MHz": 0.146}, "H12": {"Vzz_1e21_V_per_m2": 2.83, "asymmetry": 0.08, "isotope": "2H", "quadrupole_coupling_size_MHz": 0.195, "highest_NQR_line_MHz": 0.15}, "H13": {"Vzz_1e21_V_per_m2": 2.85, "asymmetry": 0.06, "isotope": "2H", "quadrupole_coupling_size_MHz": 0.197, "highest_NQR_line_MHz": 0.151}, "H14": {"Vzz_1e21_V_per_m2": 2.84, "asymmetry": 0.06, "isotope": "2H", "quadrupole_coupling_size_MHz": 0.197, "highest_NQR_line_MHz": 0.15}, "H15": {"Vzz_1e21_V_per_m2": 2.86, "asymmetry": 0.05, "isotope": "2H", "quadrupole_coupling_size_MHz": 0.198, "highest_NQR_line_MHz": 0.151}, "N1": {"Vzz_1e21_V_per_m2": -10.8, "asymmetry": 0.01, "isotope": "14N", "quadrupole_coupling_size_MHz": 5.33, "highest_NQR_line_MHz": 4.01}, "N2": {"Vzz_1e21_V_per_m2": -7.87, "asymmetry": 0.03, "isotope": "14N", "quadrupole_coupling_size_MHz": 3.89, "highest_NQR_line_MHz": 2.94}, "S": {"Vzz_1e21_V_per_m2": 15.9, "asymmetry": 0.62, "isotope": "33S", "quadrupole_coupling_size_MHz": 26.7, "highest_NQR_line_MHz": 14.2}, "Br": {"Vzz_1e21_V_per_m2": 80.5, "asymmetry": 0.02, "Vzz_axis": "towards a neighbouring C", "isotope": "79Br", "quadrupole_coupling_size_MHz": 601, "highest_NQR_line_MHz": 300}}}, "ground_state": {"method": "r²SCAN+rVV10", "program": "dft", "energy_above_hull_meV_per_atom": 246, "magnetic_order": "none"}, "notes_on_the_results": {"notes": ["By Löwdin's projections, Br's p orbital along the axis of Vzz holds 1.15 electrons, and the two across it 1.93 each on average. These counts move charge from anions to cations, so they compare only between sites with like neighbours, and to about 0.03 electron. In our tests such counts followed large changes of a gradient, but not always those of about 10%.", "Where the asymmetry is near 1, Vzz's sign and axis say little.", "The remaining notes are on the crystal's structure and ground state.", "Its volume ends 7% smaller than in the measured structure from which it began. The calculation leaves out thermal and zero-point expansion."]}, "run_times": {"this_property": ["r²SCAN+rVV10 single point with electric field gradients (80 atoms, 48 k-points): 48 s on 16 vCPUs (Intel Xeon).", "r²SCAN+rVV10 single point (80 atoms, 48 k-points): 32 s on 16 vCPUs (AMD EPYC).", "Together these used 21 vCPU-minutes."]}}